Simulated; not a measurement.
{"formula": "CsI5", "space_group": "Cmcm", "property": "Bader charges", "method": {"name": "r²SCAN+rVV10, with Bader's analysis of the density", "program": "our DFT code", "known_error": "In our tests on over 100 crystals, our DFT code's and VASP's mean charges of an element differed by 0.01 e in the median, and by about 0.3 e at most, in perchlorates, where our DFT code's match a calculation with all the electrons."}, "notes": ["Sites are numbered by element in the order of the structure's list, and are given only where an element's atoms differ by 0.05 e or more.", "A Bader charge is not an oxidation state: in a salt it's usually smaller, and in an alloy it also counts how the atoms share the space.", "Our own script averages the atoms' charges, and gives any maximum of the density on a bond between two like atoms of a non-metal or metalloid to those atoms.", "The values leave out spin–orbit coupling.", "The remaining notes are on the crystal's structure and ground state.", "The gap of a halide in r²SCAN+rVV10 is typically 25 to 35% too narrow, by our tests.", "With spin–orbit coupling a gap in r²SCAN+rVV10 is usually too narrow, so it needn't be nearer the real one than the gap without."], "values": {"mean_charges_e": {"Cs": 0.83, "I": -0.17}, "charges_of_unlike_sites_e": {"I1": -0.39, "I2": -0.17, "I3": -0.06}, "mean_basin_volumes_Å3": {"Cs": 40.3, "I": 47.5}}, "structure": {"cell": {"a": 7.32, "b": 9.735, "c": 15.593}, "sites": [["Cs", "4c", 0, 0.0398, 0.25], ["I", "4c", 0, 0.6521, 0.25], ["I", "8f", 0, 0.1682, 0.0157], ["I", "8f", 0, 0.4034, 0.1199]], "relaxed_in": "r²SCAN+rVV10", "starting_structure": "a calculated one from the Alexandria database"}, "ground_state": {"method": "r²SCAN+rVV10", "program": "our DFT code", "energy_above_hull_meV_per_atom": 35, "magnetic_order": "none"}, "notes_on_the_results": {"notes": ["The remaining notes are on the crystal's structure and ground state.", "The crystal's relaxation began in space group P2_1/m with 12 atoms in the primitive cell, and ended within 0.03 Å of the higher symmetry of space group Cmcm."]}, "run_times": {"this_property": ["Our DFT code, r²SCAN+rVV10 single point with Bader charges (12 atoms, 72 k-points): 15 s on 16 vCPUs (Intel Xeon)."]}}